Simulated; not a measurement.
{"formula": "Pd2PtZn2", "space_group": "Cmmm", "property": "orbital make-up of the electronic states", "method": {"name": "r²SCAN, with Löwdin's projections of the states", "program": "our DFT code", "known_error": "In our tests on 61 crystals, our DFT code and VASP agreed within 0.05 eV on a centre and 1 point on a share nine times in ten, but another choice of orbitals often changes a share by 10 to 60% of itself, and typically moves a centre by 0.1 eV, or by 0.3 for an early metal's d and 0.7 for a metal's p."}, "notes": ["Our DFT code projects the states on free atoms' orbitals, made orthogonal by Löwdin's method, and our own script averages over energy, so counts and shares are approximate.", "A shell's centre is the mean energy of the middle 80% of its filled states, over all its element's atoms, and its marks are the means around their 10% and 90% points. Its count includes its share of the bonds, so a formally empty shell has one too.", "In our tests against measurement (in arXiv:1505.05245 and arXiv:2007.11150), r²SCAN put the d states of Zn and Cd 1.6 to 3.2 eV too high.", "Energies are from the Fermi level, and states are counted down to −12 eV, or −17 for Zn 3d. A shell may have gaps between its marks, so its centre is a mean and needn't be a level. Weight in a distant band can pull a mark far out, and the centre too.", "Densities of states are of both spins, and are converged to about 5%, except beside narrow peaks and in dips. Those at the Fermi level are averaged over about 0.1 eV, so beside a steep edge they take in its tail.", "These states are calculated without spin–orbit coupling, which would split Pt 5d."], "caution": "Some of these results are doubtful; see the notes after them.", "values": {"filled_shells": {"Pd 4d": {"electrons_per_atom": 9.5, "centre_eV": -2.5, "lower_mark_eV": -4.3, "upper_mark_eV": -1.0}, "Pt 5d": {"electrons_per_atom": 9.3, "centre_eV": -3.41, "lower_mark_eV": -6.3, "upper_mark_eV": -1.6}, "Zn 3d": {"electrons_per_atom": 10.0, "centre_eV": -7.25, "lower_mark_eV": -7.7, "upper_mark_eV": -6.2}}, "states_at_the_fermi_level_per_eV_per_atom": 0.25, "mean_states_per_eV_per_atom_in_ranges_from_the_fermi_level": {"−1.5 to 0 eV": 0.85, "−0.3 to 0 eV": 0.31, "0 to 0.3 eV": 0.25, "0 to 1.5 eV": 0.27}, "shares_at_the_fermi_level_percent": {"Pd 4d": 34, "Pt 5d": 11, "Zn 3d": 1, "the rest": 54}, "states_at_the_fermi_level_per_eV_per_atom_of_its_element": {"Pd 4d": 0.21, "Pt 5d": 0.13, "Zn 3d": 0.008}}, "structure": {"cell": {"a": 2.888, "b": 17.576, "c": 2.893}, "sites": [["Pd", "4i", 0, 0.1841, 0], ["Pt", "2a", 0, 0, 0], ["Zn", "4j", 0, 0.4042, 0.5]], "relaxed_in": "r²SCAN", "starting_structure": "a calculated one from the Alexandria database"}, "ground_state": {"method": "r²SCAN", "program": "our DFT code", "energy_above_hull_meV_per_atom": 90, "magnetic_order": "none"}, "notes_on_the_results": {"notes": ["Within 1.5 eV of the Fermi level the density of states, per eV and atom and averaged over about 0.1 eV, is highest (1.65) at −1.35 eV. Within 1.5 eV of the Fermi level it is lowest (0.21) at +0.80 eV.", "The rest of the states lies in shells that aren't named, such as most elements' outer s, or in no orbital, as between the atoms. At the Fermi level it is so large that the named shells are a poor description. Most metals' empty p shells aren't projected on, so their neighbours' counts and shares take in part of that weight."]}, "run_times": {"this_property": ["Our DFT code, r²SCAN single point with density of states (5 atoms, 12×12×12 k-mesh, 23×23×23 k-mesh for the density of states): 38 s on 16 vCPUs (Intel Xeon)."]}}